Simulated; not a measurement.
{"formula": "In2O3", "space_group": "Ia-3", "property": "point defect", "of": {"defect": "interstitial Cr"}, "method": {"name": "HSE06 supercell at one k-point, with the atoms relaxed from where r²SCAN left them after a search in PBEsol, and corrected for its size", "program": "VASP 6.6.1, with our DFT code for the band gap and the permittivities, and pydefect 0.10.1 for the correction", "known_error": "Twelve levels of V to Ni in five semiconductors, none an oxide or halide, lay 0.2 eV too near the valence band on average and up to 0.75; those tests had no relaxation in the hybrid. This method failed a later check on impurities of many sorts, though it would have passed without the cases in Ge. It missed 11 of 52 measured levels, and we allowed at most a fifth. With each missed one put at a band edge, it was off by 17% of the gap on average, and a guess of mid-gap by 24%. That leaves out 54 more, which it hadn't settled or hadn't been run for. Of the 33 in hosts other than Ge it missed 2, and was off by 9%, against that guess's 24%."}, "notes": ["Only its likeliest places were calculated, so a lower one may have been missed. Only the nearest neighbours are listed, so longer bonds may be left out.", "The remaining notes are on the crystal's structure and ground state.", "The gap of an oxide of Zn, Cd, In or tetravalent Sn in r²SCAN is often half the real one."], "caution": "Some of these results are doubtful; see the notes after them.", "structure": {"cell": {"a": 10.158}, "sites": [["In", "8a", 0, 0, 0], ["In", "24d", 0.2839, 0, 0.25], ["O", "48e", 0.0954, 0.1402, 0.6321]], "relaxed_in": "r²SCAN", "starting_structure": "a measured one from the Crystallography Open Database"}, "values": {"host_band_gap_eV": 2.6, "stable_charges": null, "transition_levels": [{"charges": "+3/+2", "above_valence_band_eV": null, "below_conduction_band_eV": null}, {"charges": "+2/+1", "above_valence_band_eV": null, "below_conduction_band_eV": null}, {"charges": "+1/0", "above_valence_band_eV": null, "below_conduction_band_eV": null}]}, "ground_state": {"method": "r²SCAN", "program": "our DFT code", "energy_above_hull_meV_per_atom": 0, "magnetic_order": "none"}, "notes_on_the_results": {"notes": ["Charges from +6 to +2 were calculated, in a supercell of 80 atoms whose images lie 10.2 Å apart. There, at one mean-value k-point, away from Γ, VASP relaxed 33 defect structures with PBEsol, and then, with r²SCAN, the best at each charge that the defect held. A relaxation stops, often at its first step in the second functional, once it is predicted to gain under 4 meV more in the first or 8 meV in the second, and that gain is counted. One that runs out of steps may have up to 50 meV left. The size correction (after Kumagai and Oba) uses a static permittivity of 10.5.", "VASP then relaxed the perfect cell and seven of the defect's structures in HSE06, on the same lattice. The perfect cell's atoms hardly moved. The valence-band top is the perfect cell's highest level, moved by r²SCAN's step from its k-point to the true top, and the gap of 2.6 eV is HSE06's by our DFT code.", "With r²SCAN, VASP also ran the states that are stable or nearly so in a larger supercell, of 160 atoms whose images lie 14.4 Å apart, but not every run there finished and came to rest. So they all keep the first cell's energies.", "As the Fermi level rises through the gap, the defect's charge seems to go from +3 to +2, then +1, then 0. (+3/+2) isn't settled: at a charge of +2, a further electron may well be held like the one before it, but this method can't show by how much. (+2/+1) isn't settled: at a charge of +2, a further electron may well be held like the one before it, but this method can't show by how much. (+1/0) isn't settled: at a charge of +1, a further electron may well be held like the one before it, but this method can't show by how much. It isn't known whether the defect can turn negative.", "Counting from the valence-band top, the study from r²SCAN's energies, in the same gap, has (+4/+3) at 0.16 eV; (+3/+2) not settled; (+2/+1) not settled; (+1/0) not settled. Not all of that study's levels are settled.", "At a charge of +3, with three unpaired electrons and 98% of the atoms' spin on one Cr, it has 6 O at 1.98 to 2.17 Å.", "The defect's own relaxation in HSE06 gained 0.63 eV at +6, 0.31 eV at +5, 0.07 eV at +4, 0.03 eV at +3 and 0.07 eV at +2.", "At a charge of +4 and +2 at least one starting structure didn't settle, or rearranged the whole cell, and is left out. Where Cr has a partly filled d or f shell, its levels are less sure, since its starting structures and spins come from semilocal functionals, and a hybrid too can misplace such a shell.", "These further numbers aren't settled. Another state at a charge of +2 isn't counted, since some of the charge is in a band. If it is counted, then by HSE06's own states, at +6, +5, +4, +3 and +2, (+3/+2) lies 0.07 eV below the conduction-band bottom. The energy of so spread an electron depends on the cell. At its one k-point, the perfect crystal's lowest empty level lies 0.94 eV above the conduction-band bottom, and the electron gains up to 0.12 eV by exchange with itself.", "HSE06 often makes so wide a gap too narrow, by a few tenths of an eV or, in the widest, by over 2 eV, so levels may lie further from one edge or both than is given, and one just inside the true gap may be missed.", "This defect has no settled list of stable charges in HSE06 or DD-RSH-CAM, so the functionals aren't compared on those, or on whether it has donor or acceptor levels. No level has a value in two of them. These results aren't independent: each hybrid starts from r²SCAN's structures and spins and tries no other charge, and r²SCAN takes HSE06's band edges.", "Across a series of dopants between the atoms in this crystal, r²SCAN and HSE06 agree on the trend of the levels that both give as values. Among 5 dopants, 11 pairs of those levels have the same charges and lie at least 5% of the gap apart in some functional, and both put 11 of these pairs in the same order. That leaves out any level that one of them doesn't settle, on which they may agree less. On whether a dopant can turn positive, negative, both or neither anywhere in the gap, they agree for 7 of the 7 whose stable charges both give. DD-RSH-CAM has too few of those levels to be compared."]}, "run_times": {"this_property": ["Our DFT code, r²SCAN single point (40 atoms, 3×3×3 k-mesh): 7 s on 4 vCPUs (AMD EPYC).", "Our DFT code, HSE06 single point with band energies (40 atoms, 3×3×3 k-mesh, bands at 4 k-points): 1.7 min on 32 vCPUs (AMD EPYC).", "Our DFT code, r²SCAN single point with band energies (40 atoms, 32 k-points, bands at 4 k-points): 18 s on 4 vCPUs (AMD EPYC).", "Our DFT code, r²SCAN DFPT Γ-point phonons, permittivity and Born charges with their ground state (40 atoms, 3×3×3 k-mesh, further k-points of its own for the field's response): 2.6 min on 16 vCPUs (AMD EPYC).", "pydefect, finite-size charge corrections, 46 runs: 1 to 3 s each on 4 vCPUs, summing to 1.8 min.", "Its runs, timed or not, include those on the perfect crystal, and the semilocal search for the defect's structures."]}}